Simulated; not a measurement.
{"formula": "Ti2VZn", "space_group": "P4/mmm", "property": "Bader charges", "method": {"name": "r²SCAN, with Bader's analysis of the density", "program": "our DFT code", "known_error": "In our tests on over 100 crystals, our DFT code's and VASP's mean charges of an element differed by 0.01 e in the median, and by about 0.3 e at most, in perchlorates, where our DFT code's match a calculation with all the electrons."}, "notes": ["A Bader charge is not an oxidation state: in a salt it's usually smaller, and in an alloy it also counts how the atoms share the space.", "Our own script averages the atoms' charges, and gives any maximum of the density on a bond between two like atoms of a non-metal or metalloid to those atoms.", "Electrons between the atoms, as in an electride, count as an atom's unless the density has a maximum there.", "The remaining notes are on the crystal's structure and ground state.", "r²SCAN can give a metal moments that are too large, or that the real one lacks, and can choose the wrong order."], "caution": "The crystal's structure or ground state is in some doubt; see the notes after the results.", "structure": {"cell": {"a": 3.159, "c": 6.291}, "sites": [["Ti", "2g", 0, 0, 0.2505], ["V", "1c", 0.5, 0.5, 0], ["Zn", "1d", 0.5, 0.5, 0.5]], "relaxed_in": "r²SCAN", "starting_structure": "a calculated one from the Alexandria database"}, "values": {"mean_charges_e": {"Ti": 0.92, "V": -0.68, "Zn": -1.16}, "mean_basin_volumes_Å3": {"Ti": 12.6, "V": 18.5, "Zn": 19.1}}, "ground_state": {"method": "r²SCAN", "program": "our DFT code", "energy_above_hull_meV_per_atom": 0, "magnetic_order": "antiferromagnetic"}, "notes_on_the_results": {"notes": ["The remaining notes are on the crystal's structure and ground state.", "Against the structure on which the magnetic orders were first compared, the lowest one's relaxation strains the crystal by up to 1.7% and shifts atoms by up to 0.05 Å."]}, "run_times": {"this_property": ["Our DFT code, r²SCAN single point with Bader charges (8 atoms, 1,728 k-points, spin-polarised): 27 s on 16 vCPUs (AMD EPYC)."]}}